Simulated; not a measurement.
{"formula": "FeGeF6", "space_group": "P-1", "property": "relaxed structure and formation energy", "method": {"name": "r²SCAN+U (U = 2.5 eV on Fe)", "program": "dft", "known_error": "On oxides and halides with a U in our tests, it missed measured formation enthalpies by 0.03 eV per atom and volumes by 1% on average. Its competing phases and elements may have used any of our builds. Put on one zero, their energies agreed within 0.13 meV per atom in nine of ten, but about one magnetic run in fifty ended in another state."}, "notes": ["A learned potential took the relaxation's first steps, and DFT finished it. No distortion of lower symmetry was looked for, except any that an order of spins or orbitals brings, so the crystal may be unstable against one.", "The hull is built from a list of measured and predicted phases of these elements, in the same method. Most of those were relaxed by a learned potential and then loosely by DFT, which in a few left the potential's cell as it was.", "The energies of the metals with a U, and of O₂, F₂ and Cl₂, each have a shift that is fitted to measured formation enthalpies.", "In our tests on fluorides of Cr and Co, the method favoured the metal's higher valence by about 0.2 eV per metal atom, which bears on the energy above the hull.", "A label such as F1 counts that element's sites, in the structure's order.", "The formation energy is relative to Fe's fitted energy, diamond Ge and F₂'s fitted energy.", "Our list of phases has no other structure of this formula, so none was compared.", "Its gap is called direct or indirect in the zone of the magnetic cell, which is twice as large as the crystal's primitive cell and folds its bands.", "In our tests on five chlorides and bromides, the gap in r²SCAN with a U was up to 1.5 eV too narrow. We have tested no fluoride, whose gap may be several eV too narrow.", "r²SCAN+U can choose the wrong magnetic order, or give one to a crystal that really has none.", "With a U, an order of the d orbitals can distort a crystal far more than it really does."], "caution": "Some of these results are doubtful; see the notes after them.", "values": {"formation_energy_eV_per_atom": -2.645, "energy_above_hull_meV_per_atom": 0, "band_gap_eV": 2.88, "gap_is_direct": true, "least_direct_gap_eV": 2.88, "density_g_per_cm3": 4.12, "volume_Å3_per_atom": 12.2, "magnetic_order": "antiferromagnetic", "kind_of_order_is_decided_in_this_method": true, "net_moment_μB_per_formula_unit": 0.0, "dimensions_of_bonding": 3, "is_polar": false, "nearest_neighbours_Å": {"Ge–F": 1.79, "Fe–F": 2.04}, "neighbours": {"Fe": "6 F (2 at 2.04, 2 at 2.08 and 2 at 2.10 Å) [FeF₆ octahedron]", "Ge": "6 F (2 at 1.79, 2 at 1.80 and 2 at 1.81 Å) [GeF₆ octahedron]", "F1": "1 Ge at 1.80 Å and 1 Fe at 2.08 Å (Ge–F–Fe 141°)", "F2": "1 Ge at 1.81 Å and 1 Fe at 2.04 Å (Ge–F–Fe 144°)", "F3": "1 Ge at 1.79 Å and 1 Fe at 2.10 Å (Ge–F–Fe 141°)"}, "shortest_distances_of_other_pairs_Å": {"Fe–Ge": 3.66}, "lowest_mixture_of_other_formulas": [{"formula": "GeF4", "space_group": "Cmce", "share_of_atoms": 0.625, "formation_energy_eV_per_atom": -2.549, "structure_is_from": "our own calculations"}, {"formula": "FeF2", "space_group": "P4_2/mnm", "share_of_atoms": 0.375, "formation_energy_eV_per_atom": -2.537, "structure_is_from": "the Materials Project"}], "energy_above_that_mixture_meV_per_atom": -101}, "structure": {"cell": {"a": 4.933, "b": 5.004, "c": 5.334, "alpha": 63.06, "beta": 62.73, "gamma": 60.84}, "sites": [["Fe", "1a", 0, 0, 0], ["Ge", "1h", 0.5, 0.5, 0.5], ["F", "2i", 0.1412, 0.3972, 0.7351], ["F", "2i", 0.2658, 0.8509, 0.2712], ["F", "2i", 0.4033, 0.7312, 0.7262]], "relaxed_in": "r²SCAN+U (U = 2.5 eV on Fe)", "before_relaxation": {"source": "a calculated one, made by putting other elements into a structure from the Materials Project or the Crystallography Open Database and relaxing it with the learned potential PET-OMat", "space_group": "R-3", "cell": {"a": 5.278, "c": 13.386}, "sites": [["Fe", "3a", 0, 0, 0], ["Ge", "3b", 0, 0, 0.5], ["F", "18f", 0.0268, 0.4113, 0.2452]]}}, "notes_on_the_results": {"notes": ["The crystal's relaxation began in space group R-3 with 8 atoms in the primitive cell, and didn't keep that symmetry.", "Through its 6 F, Fe shares corners with 6 Ge. Through its 6 F, Ge shares corners with 6 Fe.", "The GeF₄ in the mixture lies 4 meV per atom below a measured form, which is in space group I-43m (COD 1530188).", "The relaxed crystal is itself among the listed phases, one from Alexandria.", "Occupations of the d shells' natural orbitals, out of 1 for each spin, with U = 2.5 eV on Fe: Fe, majority 1.00 × 3, 0.99 × 2 and minority 1.00, 0.08, 0.06, 0.02 × 2.", "The electrons with a U may settle in several states, and this is the lowest that a search found in this cell. The orbitals with a U have less symmetry than the starting structure, and the atoms were free to follow."]}, "run_times": {"relaxation_and_ground_state": ["r²SCAN+U single point (8 atoms, 98 k-points, spin-polarised): 12 s on 4 vCPUs (AMD EPYC).", "r²SCAN+U search for the lowest filling of the orbitals, 3 runs (spin-polarised, light settings): from 15 s to 71 s (both of those: 8 atoms, 3×3×3 k-mesh) on 4 vCPUs (AMD EPYC), summing to 2.1 min.", "r²SCAN+U single point, 19 runs: from 7 s (8 atoms, 5×5×5 k-mesh, light settings) to 23 s (8 atoms, 98 k-points, spin-polarised) on 4 vCPUs (AMD EPYC), summing to 4.9 min.", "r²SCAN+U single point, 8 runs (16 atoms, spin-polarised): from 6 s (60 k-points, light settings) to 28 s (224 k-points) on 16 vCPUs (AMD EPYC), summing to 89 s.", "r²SCAN+U relaxation (8 atoms, 98 k-points, spin-polarised, 7 steps): 23 s on 4 vCPUs (AMD EPYC).", "r²SCAN+U relaxation, 4 runs (8 atoms, spin-polarised): from 15 s (448 k-points, 2 steps) to 49 s (5×5×5 k-mesh, 13 steps) on 16 vCPUs (AMD EPYC), summing to 1.8 min.", "r²SCAN+U single point with band energies, 2 runs (16 atoms, 224 k-points, spin-polarised): 14 s (bands at 7 k-points) and 29 s (bands at 189 k-points) on 16 vCPUs (AMD EPYC).", "Together these used 94 vCPU-minutes."]}}